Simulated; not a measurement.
{"formula": "Cu3Fe(PO4)4", "space_group": "Pm", "property": "relaxed structure and formation energy", "method": {"name": "r²SCAN+U (U = 2.5 eV on Fe)", "program": "dft", "known_error": "On oxides and halides with a U in our tests, it missed measured formation enthalpies by 0.03 eV per atom and volumes by 1% on average. Its competing phases and elements may have used any of our builds. Put on one zero, their energies agreed within 0.13 meV per atom in nine of ten, but about one magnetic run in fifty ended in another state."}, "notes": ["The hull is built from a list of measured and predicted phases of these elements, in the same method. Most of those were relaxed by a learned potential and then loosely by DFT, which in a few left the potential's cell as it was.", "The energies of the metals with a U, and of O₂, F₂ and Cl₂, each have a shift that is fitted to measured formation enthalpies.", "A label such as Cu1 counts that element's sites, in the structure's order.", "The formation energy is relative to fcc Cu, Fe's fitted energy, black P (measured enthalpies usually start from red P or else from white P, which lies higher) and O₂'s fitted energy.", "r²SCAN binds monovalent Cu in oxides too weakly against divalent Cu and the metal, by about 0.1 eV for each Cu atom in our test against measurement. So it makes Cu₂O unstable against CuO and Cu, though the real one is stable.", "Its gap is called direct or indirect in the zone of the magnetic cell, which is twice as large as the crystal's primitive cell and folds its bands.", "In our tests on oxides, the gap in r²SCAN with a U missed measured ones by 0.5 eV on average, and was about as often too wide as too narrow.", "r²SCAN+U can choose the wrong magnetic order, or give one to a crystal that really has none."], "caution": "Some of these results are doubtful; see the notes after them.", "values": {"formation_energy_eV_per_atom": -1.787, "energy_above_hull_meV_per_atom": 76, "band_gap_eV": 0.05, "gap_is_direct": true, "least_direct_gap_eV": 0.05, "density_g_per_cm3": 3.5, "volume_Å3_per_atom": 12.37, "magnetic_order": "antiferromagnetic", "kind_of_order_is_decided_in_this_method": true, "net_moment_μB_per_formula_unit": 0.0, "dimensions_of_bonding": 3, "is_polar": true, "nearest_neighbours_Å": {"P–O": 1.5, "Cu–O": 1.8, "Fe–O": 1.92}, "neighbours": {"Cu1, Cu2 and Cu3": "4 O at 1.80 to 1.86 Å [CuO₄, with angles of 88 to 164°]", "Fe": "6 O (4 at 1.92 to 1.98 and 2 at 2.23 Å)", "P1, P2, P3 and P4": "4 O at 1.50 to 1.58 Å", "O1, O2, O3, O4, O6, O8, O9 and O11": "1 P at 1.53 to 1.56 Å and 1 Cu at 1.80 to 1.84 Å (P–O–Cu 120 to 137°)", "O5, O7 and O12": "1 P at 1.50 to 1.53 Å and 1 Fe at 1.92 to 1.98 Å (P–O–Fe 128 to 142°)", "O10": "1 P at 1.58 Å, 1 Cu at 1.86 Å (P–O–Cu 129°) and 1 Fe at 2.23 Å"}, "shortest_distances_of_other_pairs_Å": {"Cu–Fe": 3.68}, "lowest_mixture_of_other_formulas": [{"formula": "CuFe2(P2O7)2", "space_group": "P2_1/c", "share_of_atoms": 0.438, "formation_energy_eV_per_atom": -2.172, "structure_is_from": "the Materials Project"}, {"formula": "Cu3(PO4)2", "space_group": "P-1", "share_of_atoms": 0.271, "formation_energy_eV_per_atom": -1.758, "structure_is_from": "the Materials Project"}, {"formula": "Cu2P2O7", "space_group": "C2/c", "share_of_atoms": 0.229, "formation_energy_eV_per_atom": -1.905, "structure_is_from": "the Materials Project"}, {"formula": "O2", "share_of_atoms": 0.062}], "energy_above_that_mixture_meV_per_atom": 76}, "structure": {"cell": {"a": 5.059, "b": 5.923, "c": 9.924, "beta": 93.05}, "sites": [["Cu", "1a", 0, 0, 0], ["Cu", "1a", 0.2303, 0, 0.499], ["Cu", "1b", 0.502, 0.5, 0.8786], ["Fe", "1b", 0.835, 0.5, 0.3978], ["P", "1a", 0.4189, 0, 0.8037], ["P", "1a", 0.7984, 0, 0.2929], ["P", "1b", 0.3251, 0.5, 0.5805], ["P", "1b", 0.9519, 0.5, 0.0791], ["O", "1a", 0.1024, 0, 0.3265], ["O", "1a", 0.1231, 0, 0.8285], ["O", "1a", 0.447, 0, 0.6497], ["O", "1a", 0.7754, 0, 0.1376], ["O", "1b", 0.0097, 0.5, 0.2308], ["O", "1b", 0.2723, 0.5, 0.7308], ["O", "1b", 0.6152, 0.5, 0.5569], ["O", "1b", 0.6494, 0.5, 0.0512], ["O", "2c", 0.0876, 0.2997, 0.0112], ["O", "2c", 0.1582, 0.307, 0.5073], ["O", "2c", 0.5749, 0.1986, 0.8687], ["O", "2c", 0.6686, 0.209, 0.3517]], "relaxed_in": "r²SCAN+U (U = 2.5 eV on Fe)", "before_relaxation": {"source": "a calculated one from the Materials Project", "space_group": "Pm", "cell": {"a": 5.087, "b": 6.012, "c": 9.942, "beta": 92.04}, "sites": [["Cu", "1a", 0, 0, 0], ["Cu", "1a", 0.2429, 0, 0.4984], ["Cu", "1b", 0.5101, 0.5, 0.8853], ["Fe", "1b", 0.8298, 0.5, 0.4061], ["P", "1a", 0.4419, 0, 0.8013], ["P", "1a", 0.8017, 0, 0.2959], ["P", "1b", 0.3124, 0.5, 0.5886], ["P", "1b", 0.9658, 0.5, 0.0876], ["O", "1a", 0.1059, 0, 0.3236], ["O", "1a", 0.1441, 0, 0.827], ["O", "1a", 0.4749, 0, 0.6463], ["O", "1a", 0.7638, 0, 0.1394], ["O", "1b", 0.0204, 0.5, 0.2402], ["O", "1b", 0.2672, 0.5, 0.7415], ["O", "1b", 0.6033, 0.5, 0.5615], ["O", "1b", 0.664, 0.5, 0.0599], ["O", "2c", 0.1075, 0.2989, 0.0219], ["O", "2c", 0.1471, 0.307, 0.5174], ["O", "2c", 0.597, 0.1981, 0.8669], ["O", "2c", 0.6699, 0.2069, 0.3573]]}}, "notes_on_the_results": {"notes": ["DFT reaches this structure both by itself and after a learned potential has taken the relaxation's first steps. No distortion of lower symmetry was looked for, except any that an order of spins or orbitals brings, so the crystal may be unstable against one.", "Through their 4 O, Cu1 and Cu3 each share corners with 4 P. Through its 4 O, Cu2 shares corners with 2 Fe and 4 P. Through its 6 O, Fe shares an edge with 1 P, and corners with 2 Cu and 4 P. Through its 4 O, each P shares an edge with 0 to 1 Fe, and corners with 2 to 4 Cu and 0 to 2 Fe.", "No other structure of this formula was found to lie lower.", "Occupations of the d shells' natural orbitals, out of 1 for each spin, with U = 2.5 eV on Fe: Fe, majority 1.00, 0.99 × 4 and minority 0.24, 0.18, 0.12, 0.10, 0.09.", "The electrons with a U may settle in several states, and this is the lowest that a search found in this cell."]}, "run_times": {"relaxation_and_ground_state": ["The learned potential PET-OMat, first guess at the structure, which DFT may not use (24 atoms): 14 s on 4 vCPUs (AMD EPYC).", "r²SCAN+U single point, 24 runs (spin-polarised): from 14 s (24 atoms, 36 k-points) to 3.2 min (48 atoms, 180 k-points) on 16 vCPUs (AMD EPYC), summing to 16 min.", "r²SCAN+U single point (24 atoms, 36 k-points, spin-polarised): 49 s on 4 vCPUs (AMD EPYC).", "r²SCAN+U search for the lowest filling of the orbitals, 2 runs (24 atoms, 12 k-points, spin-polarised, light settings): 32 to 37 s each on 4 vCPUs (AMD EPYC).", "r²SCAN+U search for the lowest filling of the orbitals (48 atoms, 9 k-points, spin-polarised, light settings): 35 s on 16 vCPUs (AMD EPYC).", "r²SCAN+U relaxation, 3 runs (24 atoms, spin-polarised): from 20 s (48 k-points, 2 steps) to 62 s (140 k-points, 6 steps) on 16 vCPUs (AMD EPYC), summing to 1.9 min.", "r²SCAN+U single point (24 atoms, 96 k-points, light settings): 30 s on 16 vCPUs (AMD EPYC).", "r²SCAN+U single point with band energies, 2 runs (48 atoms, 180 k-points, spin-polarised): 5.5 min (bands at 131 k-points) and 5.5 min (bands at 18 k-points) on 16 vCPUs (AMD EPYC).", "Together these used 8.1 vCPU-hours."]}}